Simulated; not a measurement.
{"formula": "Cs2KHgBr5", "space_group": "Cmc2_1", "property": "Bader charges", "method": {"name": "r²SCAN+rVV10, with Bader's analysis of the density", "program": "our DFT code", "known_error": "In our tests on over 100 crystals, our DFT code's and VASP's mean charges of an element differed by 0.01 e in the median, and by about 0.3 e at most, in perchlorates, where our DFT code's match a calculation with all the electrons."}, "notes": ["Sites are numbered by element in the order of the structure's list, and are given only where an element's atoms differ by 0.05 e or more.", "A Bader charge is not an oxidation state: in a salt it's usually smaller, and in an alloy it also counts how the atoms share the space.", "Our own script averages the atoms' charges, and gives any maximum of the density on a bond between two like atoms of a non-metal or metalloid to those atoms.", "The values leave out spin–orbit coupling.", "The remaining notes are on the crystal's structure and ground state.", "The gap of a halide in r²SCAN+rVV10 is typically 25 to 35% too narrow, by our tests."], "caution": "The crystal's structure or ground state is in some doubt; see the notes after the results.", "values": {"mean_charges_e": {"Cs": 0.84, "K": 0.84, "Hg": 0.73, "Br": -0.65}, "charges_of_unlike_sites_e": {"Br1": -0.48, "Br2": -0.82, "Br3": -0.69, "Br4": -0.69, "Br5": -0.56}, "mean_basin_volumes_Å3": {"Cs": 38.6, "K": 22.0, "Hg": 24.6, "Br": 42.1}}, "structure": {"cell": {"a": 4.756, "b": 19.535, "c": 14.499}, "sites": [["Cs", "4a", 0, 0.1074, 0], ["Cs", "4a", 0, 0.1527, 0.3766], ["K", "4a", 0, 0.21, 0.6772], ["Hg", "4a", 0, 0.4791, 0.2567], ["Br", "4a", 0, 0.041, 0.6639], ["Br", "4a", 0, 0.2835, 0.0332], ["Br", "4a", 0, 0.3391, 0.3175], ["Br", "4a", 0, 0.3813, 0.6908], ["Br", "4a", 0, 0.4792, 0.9299]], "relaxed_in": "r²SCAN+rVV10", "starting_structure": "a calculated one from the Alexandria database"}, "ground_state": {"method": "r²SCAN+rVV10", "program": "our DFT code", "energy_above_hull_meV_per_atom": 31, "magnetic_order": "none"}, "notes_on_the_results": {"notes": ["The remaining notes are on the crystal's structure and ground state.", "The crystal's relaxation moved far from the starting structure."]}, "run_times": {"this_property": ["Our DFT code, r²SCAN+rVV10 single point with Bader charges (18 atoms, 81 k-points): 21 s on 16 vCPUs (Intel Xeon)."]}}